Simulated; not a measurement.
{"formula": "Ni2Ir", "space_group": "Immm", "property": "optical response and colour of a metal", "method": {"name": "r²SCAN", "program": "dft", "known_error": "In our tests on 21 metals, its reflectance near 633 nm missed the measured one by 4 percentage points in the median, but by 19 to 28 in copper, TiN and AuAl₂, and in an earlier test by 38 in VN."}, "notes": ["The spectrum is that of independent particles, without local fields or spin–orbit coupling. The free electrons' damping isn't calculated, but taken as 0.1 eV. The transitions between bands are smeared by 0.1 eV, and their lifetimes, which would smooth peaks and dips, are left out.", "A reflectance is a flat surface's at normal incidence, and the colour is that of its mirror reflection in daylight. They and ε are means over polarisations. The film is free-standing and has that mean ε, and the sunlight is AM1.5G. The sphere is far smaller than the wavelength, and a value for a range is a mean over photon energy.", "These are the figures of the magnetic order that is given, and can change much with that order. The plasma energy and colour can be far off if the moments are false.", "The lowest plasmon is taken as the first energy at which ε₁ rises through zero with an ε₂ under 2, or under 5 if that zero is sharp. The strongest peak of energy loss can lie far higher. Over 8 eV ε₁ often grazes zero, so the plasmon can be many eV wide, and another zero could have counted. Its energy hasn't been tested against measurement.", "The remaining notes are on the crystal's structure and ground state.", "The magnetic orders were compared without spin–orbit coupling, which is strong on Ir, and can change which is lowest.", "r²SCAN can give a metal moments that are too large, or that the real one lacks, and can choose the wrong order."], "structure": {"cell": {"a": 2.605, "b": 3.62, "c": 7.633}, "sites": [["Ni", "4i", 0, 0, 0.3331], ["Ir", "2a", 0, 0, 0]], "relaxed_in": "r²SCAN", "starting_structure": "a calculated one from the Alexandria database"}, "values": {"unscreened_plasma_energy_of_free_electrons_eV": 5.49, "least_unscreened_plasma_energy_over_polarisations_eV": 4.59, "polarisation_of_plasmon_and_onset": "along a", "lowest_plasmon_eV": 23.96, "interband_onset_eV": null, "reflectance_percent": {"450 nm": 67, "550 nm": 67, "633 nm": 70, "650 nm": 71}, "permittivity_at_633_nm": {"ε1": -15, "ε2": 30}, "interband_ε2": {"0.5 eV": 93, "0.75 eV": 86, "1 eV": 69, "1.25 eV": 52, "1.5 eV": 46, "2 eV": 29, "3 eV": 17, "5 eV": 5.3}, "plasmonic_quality_−ε1/ε2_at_633_nm": 0.5, "colour_CIELAB": {"L*": 86, "a*": 2, "b*": 0, "C*": 2}, "sunlight_absorbed_by_an_opaque_piece_percent": 28, "daylight_through_a_10_nm_film_percent": 14, "width_of_hyperbolic_range_eV": 0.0, "absorption_of_a_small_sphere_in_water_um2_per_um3": {"400 to 700 nm": 10, "700 to 1350 nm": 2.7}, "mean_interband_ε2_from_800_to_2500_nm": 69}, "ground_state": {"method": "r²SCAN", "program": "dft", "energy_above_hull_meV_per_atom": 33, "magnetic_order": "ferromagnetic"}, "notes_on_the_results": {"notes": ["The DFT code found the electrons' ground state again for the spectrum, with its own PAW datasets, at the structure that an earlier build had relaxed. The spectrum's ε₁ includes, at each photon energy, the part from the empty bands above those that are summed, and from the atoms' cores where their datasets allow that.", "The free electrons' plasma energy is 5.49 eV (6.7 along a, 4.9 along b and 4.6 along c). The plasmon is given for light polarised along a, where the crystal conducts best. That polarisation's ε₁ first rises through zero at 8.13 eV, but with an ε₂ of 3.1 that is too damped to count as a plasmon. With such a loss a zero counts only if its width is under a fifth of its energy, and this one's width is 2.99 eV. The lowest zero that is sharp, or has little loss, is the plasmon at 23.96 eV.", "For light polarised along a, the ε₂ of the transitions between bands is already over 1 at 0.3 eV, the lowest energy that is looked at, so no onset is given. A clear window, in which it stays under 1 just above the plasmon, is looked for only where the plasmon lies under 5 eV.", "At 633 nm, depending on the polarisation, it reflects 72% along a, 68% along b and 71% along c, a contrast of 4 points.", "The absorption of a small sphere of it in water has no strong, clear peak between 0.5 and 5 eV, but rises to 99 μm² per μm³ by 5 eV. The sphere's plasmon needs ε₁ near −3.5 and a small ε₂.", "From 0.49 eV to 0.62 eV, ε₁ is negative for one polarisation and positive for another, and that is the widest of several such stretches. But to count as hyperbolic it has to be larger in size than ε₂ in both, and no such range is 0.05 eV wide. Within that stretch it comes nearest at 0.55 eV, where ε is −103 + 95i along a, −13 + 128i along b and 4.8 + 115i along c."]}, "run_times": {"this_property": ["r²SCAN single point with independent-particle optics (3 atoms, 6,000 k-points, 28 empty bands, k·p interpolation between the k-points, spin-polarised): 77 s on 16 vCPUs (Intel Xeon)."]}}